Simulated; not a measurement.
{"formula": "TaCoCuAl", "space_group": "F-43m", "property": "relaxed structure and formation energy", "method": {"name": "r²SCAN", "program": "dft", "known_error": "On magnetic metals in our tests, it missed measured formation enthalpies by 0.08 eV per atom and volumes by 2% on average. Its competing phases and elements may have used any of our builds. Put on one zero, their energies agreed within 0.13 meV per atom in nine of ten, but about one magnetic run in fifty ended in another state."}, "notes": ["A learned potential took the relaxation's first steps, and DFT finished it. No distortion of lower symmetry was looked for, except any that an order of spins or orbitals brings, so the crystal may be unstable against one.", "The values with spin–orbit coupling rest on a further run, with no atom moved and the spins started along c. All the others leave it out.", "The hull is built from a list of measured and predicted phases of these elements, in the same method. Most of those were relaxed by a learned potential and then loosely by DFT, which in a few left the potential's cell as it was.", "In our tests the cohesive energies of 22 transition metals missed by 0.4 eV per atom on average, and a compound carries its elements' errors in proportion.", "Our list of phases has no other structure of this formula, so none was compared.", "r²SCAN puts the magnetic metals Cr, Fe and Co too low in energy beside many of their compounds, so one that has been made can seem unstable, most of all where that element is among its competing phases. In our tests, the formation energies of CoSb, Co₂P, Zr₂Co, HfCo₂, FeGe, FeSi and Cr₃Si lay about 0.1 to 0.2 eV per atom above measured ones, but those of Pt's alloys with Cr or Fe (CrPt₃, FePt, FePt₃ and Fe₃Pt) lay about as far below.", "Its two gaps alone don't show whether spin–orbit coupling has inverted the bands."], "caution": "Some of these results are doubtful; see the notes after them.", "values": {"formation_energy_eV_per_atom": -0.254, "energy_above_hull_meV_per_atom": 120, "cohesive_energy_eV_per_atom": 5.3, "band_gap_eV": 0.0, "states_at_fermi_level_per_eV_per_atom": 0.05, "unenhanced_sommerfeld_coefficient_mJ_per_K2_per_mol_of_atoms": 0.13, "density_g_per_cm3": 10.32, "volume_Å3_per_atom": 13.29, "magnetic_order": "antiferromagnetic", "kind_of_order_is_decided_in_this_method": true, "net_moment_μB_per_formula_unit": 0.0, "formation_energy_with_spin_orbit_eV_per_atom": -0.253, "band_gap_with_spin_orbit_eV": 0.05, "dimensions_of_bonding": 3, "is_polar": false, "nearest_neighbours_Å": {"Co–Al": 2.58, "Ta–Co": 2.58, "Ta–Cu": 2.58}, "neighbours": {"Ta": "4 Co at 2.58 Å, 4 Cu at 2.58 Å and 6 Al at 2.98 Å", "Co": "4 Ta at 2.58 Å, 4 Al at 2.58 Å and 6 Cu at 2.98 Å", "Cu": "4 Ta at 2.58 Å, 4 Al at 2.58 Å and 6 Co at 2.98 Å", "Al": "4 Co at 2.58 Å, 4 Cu at 2.58 Å and 6 Ta at 2.98 Å"}, "lowest_mixture_of_other_formulas": [{"formula": "Co2TaAl", "space_group": "Fm-3m", "share_of_atoms": 0.5, "formation_energy_eV_per_atom": -0.5, "structure_is_from": "the Materials Project"}, {"formula": "TaCuAl", "space_group": "Cmcm", "share_of_atoms": 0.375, "formation_energy_eV_per_atom": -0.33, "structure_is_from": "our own calculations"}, {"formula": "Cu", "share_of_atoms": 0.125}], "energy_above_that_mixture_meV_per_atom": 120}, "structure": {"cell": {"a": 5.969}, "sites": [["Ta", "4a", 0, 0, 0], ["Co", "4c", 0.25, 0.25, 0.25], ["Cu", "4d", 0.75, 0.75, 0.75], ["Al", "4b", 0.5, 0.5, 0.5]], "relaxed_in": "r²SCAN", "before_relaxation": {"source": "a calculated one from the Open Quantum Materials Database", "space_group": "F-43m", "cell": {"a": 5.997}, "sites": [["Ta", "4a", 0, 0, 0], ["Co", "4c", 0.25, 0.25, 0.25], ["Cu", "4d", 0.75, 0.75, 0.75], ["Al", "4b", 0.5, 0.5, 0.5]]}}, "notes_on_the_results": {"notes": ["The states at the Fermi level are averaged over about 0.1 eV. Its bands overlap so little that this average may be what gives it most of them, so they and the Sommerfeld coefficient are only rough.", "The formation energy is relative to bcc Ta, ferromagnetic fcc Co (lower in r²SCAN than its usual form), fcc Cu and fcc Al.", "Only some starts reach its moments, and DFT often gives such a metal moments that the real one lacks, so this one's may not be real.", "Any gap is under 0.05 eV, as the valence and conduction bands touch or nearly do."]}, "run_times": {"relaxation_and_ground_state": ["The learned potential PET-OMat, first guess at the structure, which DFT may not use (4 atoms): 7 s on 4 vCPUs (AMD EPYC).", "r²SCAN single point, 14 runs: from 4 s (4 atoms, 6×6×6 k-mesh, light settings) to 57 s (16 atoms, 128 k-points, spin-polarised, light settings) on 4 vCPUs (AMD EPYC), summing to 3.6 min.", "r²SCAN relaxation, 3 runs (4 atoms): from 9 s (7×7×7 k-mesh, 4 steps) to 16 s (9×9×9 k-mesh, spin-polarised, 5 steps) on 4 vCPUs (AMD EPYC), summing to 37 s.", "r²SCAN relaxation (8 atoms, 196 k-points, spin-polarised, 5 steps): 12 s on 16 vCPUs (AMD EPYC).", "r²SCAN single point with band energies, 3 runs (8 atoms, 864 k-points, spin-polarised): from 17 s (bands at 10 k-points) to 36 s (bands at 663 k-points) on 16 vCPUs (AMD EPYC), summing to 77 s.", "r²SCAN single point with density of states (8 atoms, 196 k-points, 1,568-point k-mesh for the density of states, spin-polarised): 20 s on 16 vCPUs (AMD EPYC).", "r²SCAN+SOC single point with density of states (8 atoms, 196 k-points, 1,568-point k-mesh for the density of states): 2.6 min on 16 vCPUs (AMD EPYC).", "r²SCAN+SOC single point with band energies (8 atoms, 196 k-points, bands at 10 k-points): 52 s on 4 vCPUs (AMD EPYC).", "r²SCAN+SOC single point with band energies (8 atoms, 196 k-points, with a search for the band edges over many further k-points): 31 s on 16 vCPUs (AMD EPYC).", "Together these used 1.7 vCPU-hours."]}}